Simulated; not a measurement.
{"formula": "K3PbRh3O8", "space_group": "R-3m", "property": "relaxed structure and formation energy", "method": {"name": "r²SCAN", "program": "our DFT code", "known_error": "On oxides and halides in our tests, it missed measured formation enthalpies by 0.07 eV per atom and volumes by 1% on average. Its competing phases and elements may have used any of our builds. Put on one zero, their energies agreed within 0.13 meV per atom in nine of ten, but about one magnetic run in fifty ended in another state."}, "notes": ["A learned potential took the relaxation's first steps, and DFT finished it. No distortion of lower symmetry was looked for, except any that an order of spins or orbitals brings, so the crystal may be unstable against one.", "The values with spin–orbit coupling rest on a further run, with no atom moved. All the others leave it out. In our tests on six compounds, our DFT code and VASP differed by 0.01 eV per atom on average in the coupling's effect on the formation energy.", "The hull is built from a list of measured and predicted phases of these elements, in the same method. Most of those were relaxed by a learned potential and then loosely by DFT, which in a few left the potential's cell as it was.", "In our tests the cohesive energies of 22 transition metals missed by 0.4 eV per atom on average, and a compound carries its elements' errors in proportion.", "Without spin–orbit coupling, which lowers free atoms of Tl, Pb, Bi and Po, the cohesive energy is too high.", "A label such as O1 counts that element's sites, in the structure's order.", "The formation energy is relative to bcc K, fcc Pb, fcc Rh and O₂ molecules.", "Our list of phases has no other structure of this formula, so none was compared.", "In our tests on compounds of Rh, Ir, Pd, Pt or Au with oxygen or a halogen, the gap in r²SCAN was typically 30 to 50% narrower than HSE06's, which may itself be too wide."], "values": {"formation_energy_eV_per_atom": -1.241, "energy_above_hull_meV_per_atom": 34, "cohesive_energy_eV_per_atom": 4.2, "band_gap_eV": 1.51, "gap_is_direct": false, "least_direct_gap_eV": 1.82, "density_g_per_cm3": 6.04, "volume_Å3_per_atom": 13.94, "magnetic_order": "none", "formation_energy_with_spin_orbit_eV_per_atom": -1.228, "band_gap_with_spin_orbit_eV": 1.51, "least_direct_gap_with_spin_orbit_eV": 1.79, "dimensions_of_bonding": 3, "is_polar": false, "nearest_neighbours_Å": {"Rh–O": 2.07, "Pb–O": 2.23, "K–O": 2.7}, "neighbours": {"K": "6 O (2 at 2.70 and 4 at 2.71 Å)", "Pb": "6 O at 2.23 Å [PbO₆ octahedron, angles 80 to 100°]", "Rh": "6 O (4 at 2.07 and 2 at 2.09 Å) [RhO₆ octahedron, angles 80 to 100°]", "O1": "3 Rh at 2.09 Å and 3 K at 2.70 Å", "O2": "2 Rh at 2.07 Å, 1 Pb at 2.23 Å and 2 K at 2.71 Å"}, "shortest_distances_of_other_pairs_Å": {"K–K": 3.19, "Pb–Rh": 3.19, "Rh–Rh": 3.19, "K–Pb": 3.49, "K–Rh": 3.49}, "lowest_mixture_of_other_formulas": [{"formula": "K2Rh3O6", "space_group": "C2/m", "share_of_atoms": 0.489, "formation_energy_eV_per_atom": -1.238, "structure_is_from": "Alexandria"}, {"formula": "K2PbRh2O6", "space_group": "C2/m", "share_of_atoms": 0.367, "formation_energy_eV_per_atom": -1.273, "structure_is_by_analogy": true}, {"formula": "K2Pb2O3", "space_group": "I2_13", "share_of_atoms": 0.078, "formation_energy_eV_per_atom": -1.42, "structure_is_from": "the Materials Project"}, {"formula": "K2PbO3", "space_group": "P6_3/mcm", "share_of_atoms": 0.067, "formation_energy_eV_per_atom": -1.402, "structure_is_from": "the Materials Project"}], "energy_above_that_mixture_meV_per_atom": 34}, "structure": {"cell": {"a": 6.375, "c": 17.827}, "sites": [["K", "9d", 0.5, 0, 0.5], ["Pb", "3a", 0, 0, 0], ["Rh", "9e", 0.5, 0, 0], ["O", "6c", 0, 0, 0.2775], ["O", "18h", 0.1554, 0.8446, 0.608]], "relaxed_in": "r²SCAN", "before_relaxation": {"source": "a calculated one from the Alexandria database", "space_group": "R-3m", "cell": {"a": 6.485, "c": 18.02}, "sites": [["K", "9d", 0.5, 0, 0.5], ["Pb", "3a", 0, 0, 0], ["Rh", "9e", 0.5, 0, 0], ["O", "6c", 0, 0, 0.2776], ["O", "18h", 0.154, 0.846, 0.6082]]}}, "notes_on_the_results": {"notes": ["Through its 6 O, Pb shares edges with 6 Rh. Through its 6 O, Rh shares edges with 2 Pb and 4 Rh. That count leaves out K.", "No moments survive from a start with parallel spins.", "The band gap is indirect, from the zone-boundary point k = (0, 0.5, 1) to Γ. The least direct gap lies at Γ. Here k is in the reciprocal axes of the conventional cell."]}, "run_times": {"relaxation_and_ground_state": ["The learned potential PET-MAD, first guess at the structure, which DFT may not use (15 atoms): 11 s on 4 vCPUs (AMD EPYC).", "Our DFT code, r²SCAN single point, 3 runs (15 atoms): from 6 s (3×3×3 k-mesh) to 15 s (6×6×6 k-mesh) on 4 vCPUs (Intel Xeon), summing to 35 s.", "Our DFT code, r²SCAN relaxation (15 atoms, 4×4×4 k-mesh, 5 steps): 16 s on 4 vCPUs (Intel Xeon).", "Our DFT code, r²SCAN single point with band energies, 3 runs (15 atoms, 4×4×4 k-mesh): from 11 s (bands at 20 k-points) to 16 s (bands at 50 k-points) on 4 vCPUs (Intel Xeon), summing to 38 s.", "Our DFT code, r²SCAN+SOC single point with band energies (15 atoms, 3×3×3 k-mesh, bands at 10 k-points): 8 s on 16 vCPUs (Intel Xeon).", "Together these used 8.8 vCPU-minutes."]}}